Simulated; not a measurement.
{"subject": "Diffusion of Cu in place of Ti, with one Ti vacancy, along the Σ9 (221)[1-10] symmetric tilt boundary of TiN (rock salt)", "series": ["Vacancies, alone or with a guest, diffusing along the Σ9 (221)[1-10] symmetric tilt boundary of TiN (rock salt), in which the moving element changes", "Diffusion of Cu in place of Ti, with one Ti vacancy, along grain boundaries of TiN (rock salt), in which the boundary changes"], "method": "Plane-wave PAW r²SCAN, at a cutoff of 510 eV, with no spin–orbit coupling, zero-point energy, tunnelling or entropy. The periodic cell has 272 sites and one defect, 10.8 Å from its images. Its size is fixed, as are the atoms at its second boundary, 12.6 Å away. The perfect crystal's cell has 128 sites, and meshes that are about as dense. The perfect crystal's lowest form was also relaxed in r²SCAN in a cell of 432 sites. That changes its lowest energy by -0.10 eV in r²SCAN, and the segregation energies count from there. PBEsol and RPBE take r²SCAN's change. The perfect crystal's barriers are still the smaller cell's. A learned potential proposed the defect's forms and the hops between them, some of several atoms at once, within about 4.5 Å of the boundary. An optimiser of ours then relaxed on r²SCAN's forces the forms that might be lowest, and the forms and saddles of the lowest routes, aiming at 0.03 eV/Å, on 4 k-points and with a Gaussian smearing of 0.25 eV. Those runs had no spin. It passed by those of the host's hops that the potential, corrected by the case's DFT results, put about 0.3 eV or more under their route's top. For some lesser hop it found only a path that stays under the route's top, and no saddle. Hops in which atoms pass from site to site in a ring round the cell were left out. Each relaxed hop was traced from end to end, in steps that move no atom by more than about 1 Å, so a short one may have no points but its ends and its top. No frequencies were calculated. Each energy is a single point on 24 k-points, with a search for lower electronic states, extrapolated from a smearing of 0.15 eV. There the program solves a few k-points and interpolates to the rest, and the search's trials take a coarser mesh. The other methods are such single points on r²SCAN's deciding structures, on 24 k-points, scaled to their own volume of TiN: PBEsol (480 eV, lengths × 0.9931) and RPBE (480 eV, lengths × 1.01). Lengths, charges and moments are r²SCAN's. A route is a chain of hops that carries Cu on without end, at least partly along the named direction, and its migration barrier is its highest point over that defect's lowest form. A guest and its vacancy or extra atom travel together, within about half the cell's width, so routes on which they part are left out. Of the host's atoms only Ti was sent from site to site, so forms and routes with antisites weren't sought, though any that turned up count. They could raise or lower the barrier. Each migration barrier counts from the lowest state in its own cell, so where the boundary binds the mover it can have a higher one than the crystal and still carry more.", "known_errors": "In random cases without a gap, a second search, twice as hard and on another potential, changed the easiest direction's value by 0.03 eV on average (2% of the mean value), and by over 0.1 eV in 4 of 32, and the other direction's by 0.02 eV on average (1% of the mean value), and by over 0.1 eV in 3 of 32. In tests, mostly of metals' grain boundaries, a new search in a cell of about twice the area changed the easiest direction's value by 0.15 eV on average (8% of the mean value), and by over 0.1 eV in 7 of 12, and the other direction's by 0.13 eV on average (6% of the mean value), and by over 0.1 eV in 3 of 11. One ordered boundary or interface at 0 K isn't a real one, which is more disordered and has many routes. ", "lab_check": "Too few measurements could be compared to pass or fail our migration barriers in conducting compounds. The mean error of r²SCAN was 1.56 eV for 3 loosely measured activation energies of guests in films of TiN (205% of their size, with all of ours too high). Such measurements disagree widely, and a film may have open gaps between its grains.", "clean_boundary": {"method": "r²SCAN", "crystal": "rock salt", "sigma": 9, "disorientation_deg": 38.94, "energy_J_m2": 2.4, "excess_volume_A": 0.6, "roomiest_hole_radius_A": 1.98, "roomiest_hole_radius_in_the_bulk_A": 1.83, "repeat_in_coincidence_cells": 2, "found_by": "A search of 5,439 trials on interatomic potentials, ranked by the learned PET-MAD, varied the grains' slide, the boundary's number of atoms and its repeat, at the crystal's composition. r²SCAN relaxed the lowest candidates, and this is the lowest of those that ended soundly, or the simplest that ties with it. Another form lies within 3% of its energy."}, "in_the_perfect_crystal": [{"defect": "Cu in place of Ti, with one Ti vacancy", "searched": {"PET-MAD": {"starts": 20, "forms": 4, "paths": 11}, "r²SCAN": {"forms": 4, "paths": 2}}, "forms": [{"form": "A", "Cu": {"neighbours_A": {"N": [2.11, 2.13, 2.17, 2.18, 2.25, 2.27]}, "next_atom_beyond_those_A": 2.9, "Voronoi_volume_A3": 10.3, "from_the_nearest_Ti_site_A": 0.1, "Bader_charge_e": 0.77}, "emptiest_Ti_site_before_it_was_emptied": {"neighbours_A": {"N": [2.12, 2.12, 2.12, 2.12, 2.12, 2.12]}, "next_atom_beyond_those_A": 2.99, "Voronoi_volume_A3": 9.5}, "nearest_atom_to_that_site_now_A": 2.18, "Cu_to_that_A": 5.88, "over_the_lowest_form_eV": {"r²SCAN": 0.0}}, {"form": "B", "Cu": {"neighbours_A": {"N": [2.11, 2.14, 2.18, 2.19, 2.23, 2.26]}, "next_atom_beyond_those_A": 2.91, "Voronoi_volume_A3": 10.3, "from_the_nearest_Ti_site_A": 0.09, "Bader_charge_e": 0.77}, "emptiest_Ti_site_before_it_was_emptied": {"neighbours_A": {"N": [2.12, 2.12, 2.12, 2.12, 2.12, 2.12]}, "next_atom_beyond_those_A": 2.99, "Voronoi_volume_A3": 9.5}, "nearest_atom_to_that_site_now_A": 2.18, "Cu_to_that_A": 5.11, "over_the_lowest_form_eV": {"r²SCAN": 0.0}}, {"form": "C", "Cu": {"neighbours_A": {"N": [1.91, 1.91, 2.23, 2.23]}, "next_atom_beyond_those_A": 2.64, "Voronoi_volume_A3": 10.6, "from_the_nearest_Ti_site_A": 0.59, "Bader_charge_e": 0.75}, "emptiest_Ti_site_before_it_was_emptied": {"neighbours_A": {"N": [2.12, 2.12, 2.12, 2.12, 2.12, 2.12]}, "next_atom_beyond_those_A": 2.99, "Voronoi_volume_A3": 9.5}, "nearest_atom_to_that_site_now_A": 2.17, "Cu_to_that_A": 2.4, "over_the_lowest_form_eV": {"r²SCAN": 0.03}}], "main_hops": [{"hop": 1, "between_forms": ["C", "C"], "atoms_that_move_A": [["Cu", 1.81]], "Cu_at_the_top": {"neighbours_A": {"N": [1.77, 1.77]}, "next_atom_beyond_those_A": 2.58, "Voronoi_volume_A3": 11.4, "Bader_charge_e": 0.62}, "top_over_its_two_ends_eV": {"r²SCAN": [0.23, 0.23]}, "top_over_the_lowest_form_eV": {"r²SCAN": 0.25}}, {"hop": 2, "between_forms": ["C", "C"], "atoms_that_move_A": [["Ti", 2.86]], "Ti_at_the_top": {"neighbours_A": {"N": [1.84, 1.9, 1.97, 2.19]}, "next_atom_beyond_those_A": 2.47, "Voronoi_volume_A3": 10.7, "Bader_charge_e": 1.91}, "top_over_its_two_ends_eV": {"r²SCAN": [2.88, 2.88]}, "top_over_the_lowest_form_eV": {"r²SCAN": 2.91}}], "lowest_route_in_any_direction": {"hops_in_a_repeat": 4, "repeat_A": 3.0, "highest_hop": 2, "migration_barrier_eV": {"r²SCAN": 2.91, "PBEsol": 3.0, "RPBE": 2.62}}}], "at_the_boundary": [{"defect": "Cu in place of Ti, with one Ti vacancy", "searched": {"PET-MAD": {"starts": 292, "forms": 395, "paths": 711}, "r²SCAN": {"forms": 58, "paths": 23, "further_tops_looked_at": 9}}, "forms": [{"form": "A", "Cu": {"height_A": 0.75, "neighbours_A": {"N": [2.06, 2.12, 2.12, 2.15]}, "next_atom_beyond_those_A": 2.75, "Voronoi_volume_A3": 13.2, "from_the_nearest_Ti_site_A": 0.09, "Bader_charge_e": 0.59}, "emptiest_Ti_site_before_it_was_emptied": {"height_A": 2.14, "neighbours_A": {"N": [2.03, 2.1, 2.1, 2.12, 2.12]}, "next_atom_beyond_those_A": 2.88, "Voronoi_volume_A3": 11.0}, "nearest_atom_to_that_site_now_A": 2.07, "Cu_to_that_A": 4.23, "host_atoms_well_off_their_sites": 2, "over_the_lowest_form_eV": {"r²SCAN": 0.0}}, {"form": "B", "Cu": {"height_A": 0.79, "neighbours_A": {"N": [2.07, 2.07, 2.19, 2.24]}, "next_atom_beyond_those_A": 2.73, "Voronoi_volume_A3": 13.2, "from_the_nearest_Ti_site_A": 0.1, "Bader_charge_e": 0.53}, "emptiest_Ti_site_before_it_was_emptied": {"height_A": 0.81, "neighbours_A": {"N": [1.94, 2.0, 2.05, 2.15]}, "next_atom_beyond_those_A": 2.83, "Voronoi_volume_A3": 12.6}, "nearest_atom_to_that_site_now_A": 2.02, "Cu_to_that_A": 5.94, "host_atoms_well_off_their_sites": 3, "over_the_lowest_form_eV": {"r²SCAN": 0.56}}, {"form": "C", "Cu": {"height_A": 0.92, "neighbours_A": {"N": [1.83, 1.87, 2.01]}, "next_atom_beyond_those_A": 2.48, "Voronoi_volume_A3": 12.9, "from_the_nearest_Ti_site_A": 0.96, "Bader_charge_e": 0.69}, "emptiest_Ti_site_before_it_was_emptied": {"height_A": 0.81, "neighbours_A": {"N": [1.94, 2.0, 2.05, 2.15]}, "next_atom_beyond_those_A": 2.83, "Voronoi_volume_A3": 12.6}, "nearest_atom_to_that_site_now_A": 2.0, "Cu_to_that_A": 2.0, "host_atoms_well_off_their_sites": 1, "over_the_lowest_form_eV": {"r²SCAN": 1.46}}, {"form": "D", "Cu": {"height_A": 0.76, "neighbours_A": {"N": [2.09, 2.11, 2.11, 2.15]}, "next_atom_beyond_those_A": 2.72, "Voronoi_volume_A3": 13.1, "from_the_nearest_Ti_site_A": 0.08, "Bader_charge_e": 0.56}, "emptiest_Ti_site_before_it_was_emptied": {"height_A": 1.36, "neighbours_A": {"N": [1.99, 2.06, 2.06, 2.11, 2.16]}, "next_atom_beyond_those_A": 2.74, "Voronoi_volume_A3": 10.6}, "nearest_atom_to_that_site_now_A": 2.06, "Cu_to_that_A": 5.04, "host_atoms_well_off_their_sites": 3, "over_the_lowest_form_eV": {"r²SCAN": 1.63}}, {"form": "E", "Cu": {"height_A": 0.78, "neighbours_A": {"N": [2.01, 2.07, 2.09, 2.27]}, "next_atom_beyond_those_A": 2.67, "Voronoi_volume_A3": 13.2, "from_the_nearest_Ti_site_A": 0.13, "Bader_charge_e": 0.63}, "emptiest_Ti_site_before_it_was_emptied": {"height_A": 1.36, "neighbours_A": {"N": [1.99, 2.06, 2.06, 2.11, 2.16]}, "next_atom_beyond_those_A": 2.74, "Voronoi_volume_A3": 10.6}, "nearest_atom_to_that_site_now_A": 2.09, "Cu_to_that_A": 2.72, "host_atoms_well_off_their_sites": 2, "over_the_lowest_form_eV": {"r²SCAN": 1.67}}, {"form": "F", "Cu": {"height_A": 2.35, "neighbours_A": {"N": [1.98, 2.04, 2.13]}, "next_atom_beyond_those_A": 2.38, "Voronoi_volume_A3": 11.0, "from_the_nearest_Ti_site_A": 0.39, "Bader_charge_e": 0.74}, "emptiest_Ti_site_before_it_was_emptied": {"height_A": 2.14, "neighbours_A": {"N": [2.03, 2.1, 2.1, 2.12, 2.12]}, "next_atom_beyond_those_A": 2.88, "Voronoi_volume_A3": 11.0}, "nearest_atom_to_that_site_now_A": 2.12, "Cu_to_that_A": 2.88, "host_atoms_well_off_their_sites": 1, "over_the_lowest_form_eV": {"r²SCAN": 1.9}}, {"form": "G", "Cu": {"height_A": 0.87, "neighbours_A": {"N": [2.01, 2.01, 2.06, 2.19]}, "next_atom_beyond_those_A": 2.47, "Voronoi_volume_A3": 11.9, "from_the_nearest_Ti_site_A": 1.69, "Bader_charge_e": 0.5}, "emptiest_Ti_site_before_it_was_emptied": {"height_A": 0.81, "neighbours_A": {"N": [1.94, 2.0, 2.05, 2.15]}, "next_atom_beyond_those_A": 2.83, "Voronoi_volume_A3": 12.6}, "nearest_atom_to_that_site_now_A": 1.97, "Cu_to_that_A": 3.1, "host_atoms_well_off_their_sites": 2, "over_the_lowest_form_eV": {"r²SCAN": 2.36}}, {"form": "H", "Cu": {"height_A": 1.6, "neighbours_A": {"N": [1.82, 1.88, 2.15]}, "next_atom_beyond_those_A": 2.48, "Voronoi_volume_A3": 12.8, "from_the_nearest_Ti_site_A": 1.14, "Bader_charge_e": 0.62}, "emptiest_Ti_site_before_it_was_emptied": {"height_A": 0.07, "neighbours_A": {"N": [1.98, 2.06, 2.07, 2.13, 2.14]}, "next_atom_beyond_those_A": 2.88, "Voronoi_volume_A3": 10.8}, "nearest_atom_to_that_site_now_A": 1.84, "Cu_to_that_A": 1.84, "host_atoms_well_off_their_sites": 1, "over_the_lowest_form_eV": {"r²SCAN": 2.99}}, {"form": "I", "Cu": {"height_A": 0.75, "neighbours_A": {"N": [1.93, 2.17, 2.3], "Ti": [2.47, 2.51]}, "next_atom_beyond_those_A": 2.56, "Voronoi_volume_A3": 11.8, "from_the_nearest_Ti_site_A": 1.35, "Bader_charge_e": 0.18}, "emptiest_Ti_site_before_it_was_emptied": {"height_A": 1.37, "neighbours_A": {"N": [2.04, 2.09, 2.11, 2.12, 2.12, 2.19]}, "next_atom_beyond_those_A": 2.74, "Voronoi_volume_A3": 9.3}, "nearest_atom_to_that_site_now_A": 1.83, "Cu_to_that_A": 3.28, "host_atoms_well_off_their_sites": 2, "over_the_lowest_form_eV": {"r²SCAN": 3.81}}], "main_hops": [{"hop": 1, "between_forms": ["G", "E"], "atoms_that_move_A": [["Cu", 1.67], ["Ti", 1.48]], "Cu_at_the_top": {"height_A": 0.72, "neighbours_A": {"N": [1.98, 2.04, 2.12, 2.3]}, "next_atom_beyond_those_A": 2.55, "Voronoi_volume_A3": 12.1, "Bader_charge_e": 0.53}, "top_over_its_two_ends_eV": {"r²SCAN": [0.45, 1.14]}, "top_over_the_lowest_form_eV": {"r²SCAN": 2.81}}, {"hop": 2, "between_forms": ["B", "D"], "atoms_that_move_A": [["Ti", 2.52]], "Ti_at_the_top": {"height_A": 0.49, "neighbours_A": {"N": [1.84, 1.94]}, "next_atom_beyond_those_A": 2.27, "Voronoi_volume_A3": 13.5, "Bader_charge_e": 1.63}, "top_over_its_two_ends_eV": {"r²SCAN": [2.33, 1.26]}, "top_over_the_lowest_form_eV": {"r²SCAN": 2.89}}, {"hop": 3, "between_forms": ["I", "C"], "atoms_that_move_A": [["Cu", 2.05], ["Ti", 1.57]], "Cu_at_the_top": {"height_A": 0.78, "neighbours_A": {"N": [1.95, 2.12]}, "next_atom_beyond_those_A": 2.36, "Voronoi_volume_A3": 12.0, "Bader_charge_e": 0.22}, "top_over_its_two_ends_eV": {"r²SCAN": [0.33, 2.68]}, "top_over_the_lowest_form_eV": {"r²SCAN": 4.13}}, {"hop": 4, "between_forms": ["F", "H"], "atoms_that_move_A": [["Ti", 2.97]], "Ti_at_the_top": {"height_A": 1.06, "neighbours_A": {"N": [1.96, 1.97]}, "next_atom_beyond_those_A": 2.54, "Voronoi_volume_A3": 13.7, "Bader_charge_e": 1.59}, "top_over_its_two_ends_eV": {"r²SCAN": [2.56, 1.47]}, "top_over_the_lowest_form_eV": {"r²SCAN": 4.46}}], "lowest_route_along_[1-10]": {"highest_hop": 2, "migration_barrier_eV": {"r²SCAN": 2.89, "PBEsol": 3.0, "RPBE": 2.69}}, "lowest_route_along_[11-4]": {"hops_in_a_repeat": 28, "repeat_A": {"[1-10]": 0.0, "[11-4]": 8.98}, "highest_hop": 4, "migration_barrier_eV": {"r²SCAN": 4.46, "PBEsol": 4.58, "RPBE": 4.18}}}], "result": {"in the perfect crystal": {"migration_barrier_eV": {"r²SCAN": 2.91, "PBEsol": 3.0, "RPBE": 2.62}}, "along [1-10]": {"migration_barrier_eV": {"r²SCAN": 2.89, "PBEsol": 3.0, "RPBE": 2.69}}, "along [11-4]": {"migration_barrier_eV": {"r²SCAN": 4.46, "PBEsol": 4.58, "RPBE": 4.18}}, "segregation_energy_eV_negative_if_bound": {"r²SCAN": -2.73, "PBEsol": -2.77, "RPBE": -2.61}, "easiest_top_over_the_lowest_state_in_the_perfect_crystal_eV": {"r²SCAN": 0.16, "PBEsol": 0.23, "RPBE": 0.08}, "easiest_direction_less_the_perfect_crystal_eV": {"r²SCAN": -0.02, "PBEsol": 0.0, "RPBE": 0.08}, "agreement": "In RPBE the migration barrier is higher along the boundary. In r²SCAN and PBEsol the difference is within 0.05 eV of zero. They span 0.10 eV, or 125% of the largest.", "with_the_segregation_energy_counted": {"about": "That difference plus the segregation energy is the change in the activation energy of the flux that this defect carries, while it's dilute and in equilibrium with the perfect crystal. A strongly bound one soon fills its sites, and then gains less. Another defect may carry more.", "easiest_direction_less_the_perfect_crystal_eV": {"r²SCAN": -2.75, "PBEsol": -2.77, "RPBE": -2.53}, "agreement": "The methods agree on the sign. In r²SCAN, PBEsol and RPBE that flux has a lower activation energy along the boundary. They span 0.24 eV, or 9% of the largest."}, "log10_rates": {"about": "The common logarithm of (kT/h) exp(−E/kT), per second, with that migration barrier as E. The prefactor is assumed, and entropies and correlation are left out, so it may be off by a few powers of ten. It's for a defect that is already there.", "at_100_C": {"easiest direction": {"r²SCAN": -26.1, "PBEsol": -27.6, "RPBE": -23.4, "spread": 4.2}, "perfect crystal": {"r²SCAN": -26.4, "PBEsol": -27.6, "RPBE": -22.5, "spread": 5.1}}, "at_400_C": {"easiest direction": {"r²SCAN": -8.5, "PBEsol": -9.3, "RPBE": -7.0, "spread": 2.3}, "perfect crystal": {"r²SCAN": -8.6, "PBEsol": -9.3, "RPBE": -6.5, "spread": 2.8}}}}, "structures": {"of": "Cu in place of Ti, with one Ti vacancy, at the boundary, relaxed in r²SCAN", "cell_A": [[5.9852, 8.9778, 0.0], [-5.9852, 8.9778, 0.0], [0.0, 0.0, 25.1894]], "boundary_at_z_A": 12.59, "symbols": "N N N N N N N N N N N N N N N N Ti Ti Ti Ti Ti Ti Ti Ti Ti Ti Ti Ti Ti Ti Ti Ti N N N N N N N N N N N N N N N N N N N N N N N N N N N N N N N N N N N N N N N N N N N N N N N N N N N N N N N N N N N N N N N N N N N N N N N N N N N N N N N N N N N N N N N N N N N N N N N N N N N N N N N N N N N N N N N N N N N N N N N N Ti Ti Ti Ti Ti Ti Ti Ti Ti Ti Ti Ti Ti Ti Ti Ti Ti Ti Ti Ti Ti Ti Ti Ti Ti Ti Ti Ti Ti Ti Ti Ti Ti Ti Ti Ti Ti Ti Ti Ti Ti Ti Ti Ti Ti Ti Ti Ti Ti Ti Ti Ti Ti Ti Ti Ti Ti Ti Ti Ti Ti Ti Ti Ti Ti Ti Ti Ti Ti Ti Ti Ti Ti Ti Ti Ti Ti Ti Ti Ti Ti Ti Ti Ti Ti Ti Ti Ti Ti Ti Ti Ti Ti Ti Ti Ti Ti Ti Ti Ti Ti Ti Ti Ti Ti Ti Ti Ti Ti Ti Ti Ti Ti Ti Ti Ti Ti Ti Cu", "lowest_form_A": [[2.98, 4.45, 0.02], [4.49, 6.99, 0.69], [3.0, 0.48, 1.34], [0.03, 0.4, 1.38], [3.02, 0.4, 23.81], [0.0, 0.48, 23.84], [1.49, 6.99, 24.5], [5.97, 4.45, 25.17], [2.98, 13.43, 0.02], [4.49, 15.97, 0.69], [3.0, 9.46, 1.34], [0.03, 9.38, 1.38], [3.02, 9.38, 23.81], [0.0, 9.46, 23.84], [1.49, 15.97, 24.5], [5.97, 13.43, 25.17], [4.51, 8.87, 0.07], [3.05, 2.56, 0.81], [1.46, 4.84, 1.36], [4.5, 5.07, 1.37], [1.5, 5.07, 23.82], [4.45, 4.84, 23.83], [0.05, 2.56, 24.38], [1.52, 8.87, 25.12], [4.51, 17.85, 0.07], [3.05, 11.54, 0.81], [1.46, 13.82, 1.36], [4.5, 14.05, 1.37], [1.5, 14.05, 23.82], [4.45, 13.82, 23.83], [0.05, 11.54, 24.38], [1.52, 17.85, 25.12], [1.55, 2.99, 2.08], [4.43, 3.01, 2.08], [2.97, 5.5, 2.76], [0.01, 5.48, 2.76], [4.49, 8.0, 3.49], [1.5, 8.0, 3.49], [2.99, 1.52, 4.17], [0.01, 1.52, 4.18], [1.48, 4.01, 4.89], [4.5, 4.01, 4.89], [2.99, 6.51, 5.6], [0.0, 6.51, 5.59], [1.49, 0.03, 6.31], [4.51, 0.03, 6.28], [2.98, 2.54, 7.0], [0.0, 2.52, 7.01], [4.48, 5.04, 7.69], [1.49, 5.03, 7.69], [3.0, 7.54, 8.42], [5.98, 7.54, 8.44], [1.55, 1.03, 9.09], [4.49, 1.05, 9.1], [2.98, 3.54, 9.87], [-0.0, 3.61, 9.83], [4.47, 6.02, 10.43], [1.45, 6.06, 10.53], [3.03, 8.7, 11.22], [5.98, 8.45, 11.31], [4.48, 1.92, 13.29], [0.0, 4.54, 12.57], [3.0, 4.47, 12.6], [1.51, 1.91, 13.23], [3.01, 8.4, 13.93], [5.98, 8.52, 14.04], [4.43, 5.92, 14.7], [1.57, 5.92, 14.68], [2.99, 3.44, 15.37], [5.99, 3.45, 15.38], [1.5, 0.95, 16.08], [4.49, 0.94, 16.08], [2.99, 7.44, 16.77], [5.99, 7.43, 16.78], [4.5, 4.94, 17.48], [1.48, 4.94, 17.48], [2.99, 2.45, 18.18], [5.99, 2.45, 18.19], [4.49, -0.04, 18.89], [1.5, -0.03, 18.89], [2.99, 6.45, 19.59], [5.98, 6.45, 19.6], [1.51, 3.96, 20.3], [4.48, 3.96, 20.3], [3.0, 1.47, 21.02], [0.0, 1.47, 21.02], [4.49, 7.96, 21.7], [1.5, 7.96, 21.7], [3.0, 5.46, 22.42], [5.96, 5.48, 22.43], [1.44, 2.99, 23.1], [4.54, 2.97, 23.12], [1.55, 11.96, 2.07], [4.43, 11.99, 2.09], [2.97, 14.48, 2.76], [0.01, 14.47, 2.77], [4.49, 16.98, 3.48], [1.49, 16.98, 3.49], [3.0, 10.5, 4.17], [0.01, 10.5, 4.17], [1.49, 12.99, 4.89], [4.51, 12.98, 4.9], [2.99, 15.49, 5.6], [0.0, 15.49, 5.6], [1.48, 9.01, 6.28], [4.49, 9.01, 6.31], [3.0, 11.52, 7.0], [0.0, 11.52, 6.99], [4.49, 14.01, 7.69], [1.51, 14.02, 7.69], [2.99, 16.52, 8.42], [5.98, 16.53, 8.42], [1.5, 10.03, 9.1], [4.44, 10.01, 9.09], [3.0, 12.52, 9.87], [0.0, 12.52, 9.86], [4.54, 15.04, 10.53], [1.52, 15.0, 10.43], [2.95, 17.68, 11.22], [5.98, 17.58, 11.24], [4.48, 10.89, 13.23], [0.0, 13.42, 12.57], [2.98, 13.45, 12.6], [1.5, 10.9, 13.29], [2.97, 17.37, 13.94], [5.98, 17.42, 13.95], [4.42, 14.9, 14.68], [1.56, 14.9, 14.71], [3.0, 12.42, 15.37], [5.99, 12.44, 15.36], [1.5, 9.91, 16.08], [4.49, 9.93, 16.08], [2.99, 16.41, 16.77], [5.99, 16.41, 16.76], [4.5, 13.92, 17.48], [1.49, 13.92, 17.49], [3.0, 11.43, 18.18], [5.99, 11.43, 18.19], [4.49, 8.94, 18.9], [1.5, 8.94, 18.89], [2.99, 15.43, 19.59], [5.98, 15.43, 19.6], [1.51, 12.93, 20.3], [4.48, 12.94, 20.3], [3.0, 10.45, 21.02], [0.0, 10.45, 21.02], [4.49, 16.94, 21.7], [1.5, 16.94, 21.7], [3.0, 14.44, 22.42], [5.96, 14.46, 22.43], [1.44, 11.97, 23.1], [4.54, 11.95, 23.12], [5.93, 7.45, 2.14], [3.06, 7.51, 2.14], [1.48, 1.01, 2.7], [4.52, 1.03, 2.73], [5.98, 3.48, 3.42], [3.0, 3.54, 3.54], [1.49, 6.0, 4.15], [4.48, 5.99, 4.19], [0.0, 8.51, 4.87], [2.98, 8.5, 4.88], [4.48, 2.02, 5.58], [1.5, 2.01, 5.6], [0.0, 4.5, 6.31], [2.98, 4.52, 6.31], [1.51, 7.03, 7.0], [4.5, 7.03, 7.03], [0.0, 0.58, 7.8], [3.03, 0.54, 7.67], [4.48, 3.08, 8.42], [1.46, 3.03, 8.47], [0.0, 5.58, 9.04], [2.93, 5.54, 9.13], [4.51, 8.03, 9.9], [1.52, 8.02, 9.88], [5.98, 1.53, 10.38], [4.48, 4.26, 11.2], [1.47, 4.2, 11.18], [4.47, 0.08, 12.64], [1.44, 0.05, 12.65], [3.01, 6.31, 13.45], [4.53, 3.87, 13.95], [1.47, 3.89, 13.93], [2.99, 1.44, 14.65], [0.0, 1.53, 14.63], [4.52, 7.93, 15.33], [1.47, 7.92, 15.31], [-0.0, 5.46, 15.98], [2.99, 5.41, 16.16], [4.49, 2.93, 16.76], [1.49, 2.94, 16.76], [5.99, 0.45, 17.46], [2.99, 0.45, 17.5], [1.5, 6.95, 18.18], [4.49, 6.95, 18.18], [5.98, 4.47, 18.86], [3.0, 4.43, 18.92], [1.5, 1.96, 19.6], [4.49, 1.96, 19.6], [5.98, 8.46, 20.28], [3.0, 8.46, 20.31], [1.49, 5.94, 21.01], [4.48, 5.96, 21.03], [5.99, 3.5, 21.65], [2.98, 3.45, 21.78], [1.53, 1.0, 22.46], [4.47, 0.98, 22.49], [0.06, 7.49, 23.05], [2.94, 7.44, 23.05], [5.93, 16.43, 2.14], [3.05, 16.48, 2.14], [1.48, 9.99, 2.69], [4.52, 10.01, 2.74], [5.98, 12.46, 3.43], [2.99, 12.52, 3.54], [1.5, 14.99, 4.17], [4.49, 14.96, 4.17], [0.0, 17.48, 4.89], [2.99, 17.48, 4.89], [4.49, 10.99, 5.59], [1.5, 11.0, 5.59], [0.0, 13.49, 6.26], [3.0, 13.5, 6.31], [1.49, 16.01, 7.03], [4.48, 16.01, 7.0], [0.0, 9.52, 7.71], [2.96, 9.52, 7.66], [4.53, 12.01, 8.46], [1.51, 12.05, 8.42], [-0.0, 14.5, 9.08], [3.05, 14.52, 9.13], [4.46, 17.0, 9.88], [1.47, 17.0, 9.9], [8.95, 10.51, 10.32], [3.01, 10.51, 10.32], [4.51, 13.18, 11.18], [1.5, 13.23, 11.2], [5.98, 15.51, 11.84], [4.54, 9.03, 12.65], [1.52, 9.06, 12.64], [2.97, 15.29, 13.45], [4.51, 12.87, 13.94], [1.46, 12.85, 13.95], [3.0, 10.42, 14.65], [0.0, 10.47, 14.63], [4.51, 16.9, 15.31], [1.47, 16.91, 15.32], [-0.0, 14.44, 16.0], [2.99, 14.39, 16.16], [4.49, 11.92, 16.76], [1.5, 11.91, 16.77], [5.99, 9.44, 17.47], [3.0, 9.43, 17.5], [1.5, 15.92, 18.19], [4.49, 15.93, 18.18], [5.98, 13.45, 18.85], [3.0, 13.41, 18.92], [1.49, 10.94, 19.6], [4.49, 10.94, 19.6], [5.98, 17.43, 20.28], [3.0, 17.43, 20.31], [1.5, 14.92, 21.01], [4.48, 14.93, 21.03], [5.99, 12.48, 21.65], [2.99, 12.42, 21.78], [1.53, 9.98, 22.46], [4.47, 9.96, 22.5], [0.06, 16.47, 23.05], [2.94, 16.42, 23.05], [5.98, 6.46, 11.84]], "top_of_the_easiest_route_A": [[2.98, 4.45, 0.02], [4.49, 6.99, 0.69], [3.0, 0.48, 1.34], [0.03, 0.4, 1.38], [3.02, 0.4, 23.81], [0.0, 0.48, 23.84], [1.49, 6.99, 24.5], [5.97, 4.45, 25.17], [2.98, 13.43, 0.02], [4.49, 15.97, 0.69], [3.0, 9.46, 1.34], [0.03, 9.38, 1.38], [3.02, 9.38, 23.81], [0.0, 9.46, 23.84], [1.49, 15.97, 24.5], [5.97, 13.43, 25.17], [4.51, 8.87, 0.07], [3.05, 2.56, 0.81], [1.46, 4.84, 1.36], [4.5, 5.07, 1.37], [1.5, 5.07, 23.82], [4.45, 4.84, 23.83], [0.05, 2.56, 24.38], [1.52, 8.87, 25.12], [4.51, 17.85, 0.07], [3.05, 11.54, 0.81], [1.46, 13.82, 1.36], [4.5, 14.05, 1.37], [1.5, 14.05, 23.82], [4.45, 13.82, 23.83], [0.05, 11.54, 24.38], [1.52, 17.85, 25.12], [1.55, 2.99, 2.08], [4.43, 3.01, 2.08], [2.96, 5.5, 2.76], [0.01, 5.48, 2.76], [4.49, 8.01, 3.49], [1.49, 8.0, 3.49], [2.98, 1.52, 4.17], [0.01, 1.52, 4.18], [1.47, 4.01, 4.89], [4.5, 4.01, 4.89], [2.98, 6.51, 5.6], [-0.0, 6.5, 5.6], [1.49, 0.04, 6.31], [4.5, 0.04, 6.28], [2.98, 2.54, 7.0], [-0.01, 2.54, 7.03], [4.48, 5.04, 7.68], [1.47, 5.02, 7.72], [2.99, 7.54, 8.42], [5.98, 7.55, 8.42], [1.54, 1.05, 9.11], [4.49, 1.07, 9.11], [3.02, 3.53, 9.83], [-0.1, 3.53, 9.9], [4.45, 6.03, 10.41], [1.5, 6.1, 10.36], [3.03, 8.69, 11.22], [6.0, 8.52, 11.27], [4.48, 1.92, 13.26], [-0.05, 4.23, 12.57], [2.91, 4.66, 12.58], [1.51, 1.89, 13.15], [3.03, 8.42, 13.97], [6.01, 8.47, 14.05], [4.48, 5.91, 14.76], [1.55, 5.93, 14.61], [3.0, 3.43, 15.36], [5.99, 3.45, 15.37], [1.51, 0.94, 16.08], [4.49, 0.94, 16.07], [3.0, 7.43, 16.77], [6.0, 7.42, 16.79], [4.5, 4.94, 17.49], [1.49, 4.94, 17.48], [3.0, 2.45, 18.18], [5.99, 2.45, 18.18], [4.49, -0.04, 18.89], [1.51, -0.04, 18.9], [3.0, 6.45, 19.59], [5.99, 6.44, 19.6], [1.51, 3.95, 20.29], [4.48, 3.96, 20.3], [3.01, 1.47, 21.02], [0.01, 1.47, 21.02], [4.49, 7.96, 21.7], [1.5, 7.96, 21.7], [3.01, 5.46, 22.42], [5.96, 5.48, 22.43], [1.44, 2.99, 23.1], [4.55, 2.97, 23.12], [1.55, 11.96, 2.07], [4.43, 11.99, 2.08], [2.97, 14.48, 2.76], [0.01, 14.47, 2.77], [4.49, 16.98, 3.49], [1.49, 16.98, 3.49], [3.0, 10.5, 4.17], [0.01, 10.5, 4.16], [1.48, 13.0, 4.87], [4.5, 12.98, 4.9], [2.98, 15.49, 5.59], [-0.0, 15.5, 5.6], [1.48, 9.0, 6.28], [4.49, 9.02, 6.31], [2.98, 11.52, 6.98], [0.0, 11.52, 6.97], [4.49, 14.01, 7.7], [1.49, 14.03, 7.67], [2.99, 16.53, 8.42], [5.98, 16.52, 8.43], [1.5, 10.06, 9.11], [4.43, 10.02, 9.08], [2.97, 12.56, 9.86], [-0.03, 12.55, 9.84], [4.5, 15.08, 10.47], [1.48, 15.02, 10.42], [3.0, 17.66, 11.22], [5.99, 17.66, 11.23], [4.53, 10.88, 13.17], [-0.04, 13.43, 12.56], [2.96, 13.46, 12.6], [1.52, 10.88, 13.28], [3.01, 17.35, 13.94], [5.99, 17.46, 13.98], [4.43, 14.88, 14.67], [1.57, 14.88, 14.71], [2.99, 12.4, 15.38], [6.01, 12.42, 15.36], [1.51, 9.92, 16.07], [4.5, 9.93, 16.09], [3.01, 16.41, 16.77], [6.0, 16.4, 16.75], [4.51, 13.92, 17.48], [1.5, 13.91, 17.49], [3.0, 11.43, 18.19], [5.99, 11.43, 18.19], [4.5, 8.94, 18.9], [1.5, 8.94, 18.89], [3.0, 15.42, 19.6], [5.99, 15.43, 19.6], [1.51, 12.93, 20.3], [4.49, 12.94, 20.3], [3.0, 10.45, 21.02], [0.01, 10.45, 21.02], [4.5, 16.94, 21.7], [1.5, 16.94, 21.7], [3.0, 14.43, 22.42], [5.97, 14.46, 22.42], [1.44, 11.97, 23.11], [4.55, 11.95, 23.12], [5.93, 7.46, 2.15], [3.05, 7.51, 2.14], [1.48, 1.01, 2.7], [4.52, 1.03, 2.72], [5.98, 3.49, 3.41], [2.99, 3.54, 3.55], [1.48, 6.0, 4.16], [4.47, 5.99, 4.18], [0.0, 8.51, 4.88], [2.98, 8.5, 4.88], [4.48, 2.02, 5.56], [1.49, 2.02, 5.61], [0.0, 4.5, 6.32], [2.98, 4.51, 6.32], [1.49, 7.02, 7.03], [4.48, 7.04, 7.02], [0.0, 0.59, 7.79], [3.03, 0.56, 7.68], [4.51, 3.07, 8.37], [1.4, 3.07, 8.59], [0.0, 5.55, 9.13], [2.94, 5.49, 9.1], [4.49, 8.03, 9.86], [1.52, 8.07, 9.88], [5.99, 1.58, 10.36], [2.98, 1.57, 10.34], [4.39, 4.28, 11.2], [4.52, 0.08, 12.63], [1.48, -0.05, 12.62], [3.14, 6.42, 13.49], [4.51, 3.91, 13.96], [1.52, 3.82, 13.9], [2.97, 1.42, 14.62], [0.01, 1.46, 14.69], [4.55, 7.93, 15.38], [1.47, 7.93, 15.32], [0.01, 5.46, 15.97], [2.99, 5.41, 16.14], [4.5, 2.94, 16.76], [1.51, 2.95, 16.77], [5.99, 0.45, 17.48], [3.0, 0.45, 17.48], [1.51, 6.94, 18.17], [4.49, 6.94, 18.19], [5.99, 4.46, 18.87], [3.0, 4.43, 18.91], [1.5, 1.96, 19.6], [4.49, 1.96, 19.58], [5.99, 8.45, 20.29], [3.0, 8.45, 20.31], [1.5, 5.94, 21.01], [4.49, 5.96, 21.02], [5.99, 3.5, 21.65], [2.99, 3.45, 21.78], [1.53, 1.0, 22.46], [4.47, 0.98, 22.49], [0.06, 7.49, 23.05], [2.94, 7.44, 23.06], [5.93, 16.43, 2.14], [3.05, 16.48, 2.14], [1.48, 9.99, 2.69], [4.52, 10.01, 2.74], [5.97, 12.46, 3.43], [2.99, 12.52, 3.53], [1.49, 14.99, 4.16], [4.48, 14.96, 4.17], [-0.0, 17.49, 4.88], [2.99, 17.48, 4.89], [4.47, 10.99, 5.6], [1.49, 11.01, 5.58], [-0.01, 13.5, 6.26], [2.99, 13.51, 6.29], [1.5, 16.02, 7.03], [4.48, 16.01, 7.0], [-0.01, 9.53, 7.71], [2.94, 9.53, 7.68], [4.47, 12.01, 8.44], [1.52, 12.06, 8.42], [-0.02, 14.5, 9.07], [2.98, 14.54, 9.07], [4.48, 16.97, 9.88], [1.48, 17.02, 9.88], [6.05, 11.36, 11.82], [3.04, 10.54, 10.36], [4.39, 13.33, 11.15], [1.45, 13.26, 11.19], [6.99, 14.77, 12.1], [4.56, 8.95, 12.61], [1.5, 9.02, 12.63], [2.97, 15.28, 13.47], [4.48, 12.85, 13.96], [1.45, 12.85, 13.94], [3.06, 10.41, 14.59], [0.01, 10.48, 14.64], [4.53, 16.89, 15.3], [1.49, 16.89, 15.34], [0.02, 14.43, 16.01], [3.01, 14.39, 16.17], [4.5, 11.91, 16.78], [1.5, 11.91, 16.77], [6.01, 9.43, 17.47], [3.0, 9.43, 17.49], [1.5, 15.92, 18.2], [4.51, 15.92, 18.17], [5.99, 13.45, 18.85], [3.0, 13.41, 18.92], [1.5, 10.94, 19.59], [4.49, 10.94, 19.6], [5.98, 17.43, 20.29], [3.01, 17.43, 20.31], [1.5, 14.92, 21.02], [4.48, 14.93, 21.03], [5.99, 12.48, 21.65], [2.98, 12.42, 21.78], [1.53, 9.98, 22.46], [4.48, 9.96, 22.49], [0.06, 16.47, 23.05], [2.94, 16.42, 23.05], [5.94, 6.48, 11.82]]}, "run_times": ["search for forms and paths on the learned potential PET-MAD (271 atoms): 19,816 s on 16 vCPUs (AMD EPYC).", "r²SCAN relaxations of forms, paths and saddles in the DFT code, 20 runs (271 atoms): 32 to 263 s each on one H100.", "force constants on the learned potential PET-MAD, from which DFT's optimiser starts, 18 runs (271 atoms): 85 to 608 s each on 8 vCPUs (AMD EPYC, Intel Xeon).", "search for forms and paths on the learned potential PET-MAD, 10 runs (127 to 271 atoms): 2 to 1,595 s each on 8 vCPUs (AMD EPYC, Intel Xeon).", "r²SCAN single point, with a search for lower electronic states, in the DFT code, 17 runs (127 to 432 atoms): 41 to 154 s each on one H100.", "PBEsol stresses of the perfect crystal, for its lattice, in the DFT code (2 atoms): 5 s on 16 vCPUs (AMD EPYC).", "PBEsol single point, with a search for lower electronic states, in the DFT code, 4 runs (271 to 272 atoms): 42 to 46 s each on one H100.", "RPBE stresses of the perfect crystal, for its lattice, in the DFT code (2 atoms): 5 s on 16 vCPUs (AMD EPYC).", "RPBE single point, with a search for lower electronic states, in the DFT code, 5 runs (127 to 272 atoms): 26 to 50 s each on one H100.", "r²SCAN relaxations of forms, paths and saddles in the DFT code, 4 runs (127 atoms): 326 to 825 s each on 8 vCPUs (AMD EPYC).", "r²SCAN single point, with a search for lower electronic states, in the DFT code, 5 runs (127 atoms): 30 to 36 s each on one H200.", "PBEsol single point, with a search for lower electronic states, in the DFT code, 3 runs (127 atoms): 23 to 25 s each on one H200.", "RPBE single point, with a search for lower electronic states, in the DFT code, 2 runs (127 atoms): 23 to 25 s each on one H200.", "r²SCAN single point, with a search for lower electronic states, in the DFT code (128 atoms): 316 s on 16 vCPUs (AMD EPYC).", "PBEsol single point, with a search for lower electronic states, in the DFT code (128 atoms): 151 s on 16 vCPUs (AMD EPYC).", "RPBE single point, with a search for lower electronic states, in the DFT code (128 atoms): 141 s on 16 vCPUs (AMD EPYC).", "r²SCAN relaxation (127 atoms): 120 s on 8 vCPUs (AMD EPYC).", "r²SCAN relaxation (431 atoms): 25 s on one H100."]}